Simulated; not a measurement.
{"material": "YNiGe", "space_group": "Pnma (62)", "method": "Plane-wave PAW DFT in our DFT code, on a perfect, fully ordered crystal, which may really be disordered, or stable only at another pressure or temperature. The main method, r²SCAN, relaxed it at 0 K within its space group, and searched its primitive cell for a lower electronic or magnetic state. Its Fermi surface is in r²SCAN, PBEsol, LAK (the meta-GGA of Lebeda, Aschebrock and Kümmel), HSE06 and r²SCAN with spin–orbit coupling, all from that structure and any moments, with no further search. Spin–orbit coupling is left out unless it's named. The interpolated bands were cut into sheets at a row of energies, for a thermal mean at 295 K, and Chambers's formula was summed over the electrons' semiclassical orbits on them, without magnetic breakdown. Except in any section on phonons, the scattering isn't calculated. Every state is assumed to have either the same mean free path λ or the same relaxation time, whose size then cancels from the weak-field Hall coefficient. In r²SCAN, PBEsol, LAK, HSE06 and r²SCAN with spin–orbit coupling the sheets are the program's coarser ones, since the run with the usual ones failed. The Hall tensors for assumed scattering in r²SCAN, PBEsol, LAK, HSE06 and r²SCAN with spin–orbit coupling, at 295 K, and any bands' parts of them, come instead from further runs, in which our own code summed the weak-field limit of Chambers's formula over the sheets' triangles, with no orbits. Those sheets were cut at the usual accuracy, though in r²SCAN, PBEsol, LAK, HSE06 and r²SCAN with spin–orbit coupling without the program's optional refinement.", "definitions": "The Hall tensor R is that of E = (R B) × J, and is negative for electrons. Its mean is a third of its trace. The Hall density is 1/|eR|, from that mean, and counts the carriers only for a single round pocket. ρλ is the resistivity times an equal path, and its mean is that of the mean conductivity. The Hall mobility is the size of the mean R over the mean resistivity, so in an anisotropic metal it mixes directions. It's left out where the anisotropy is extreme, or puts it above the mobility for every choice of axes. The ballistic conductance is per area of the named plane. x lies along a, y in the plane of a and b, and z at right angles to both.", "tests": "Our tests, as shares of a Hall tensor's largest component (or of 0.5e-10 m³/C, if that is more), for assumed scattering: in the main method, finer meshes and sheets moved about 4,000 metals' tensors at 0 K by a median 0.3%, about one in 100 by over 10%, and the worst by 56%. Our own sum over the triangles stands in for the orbits where the usual sheets failed, where ρλ differs over tenfold between directions, or where the tensors at 0 and 295 K lie very far apart. In PBEsol, VASP with BoltzTraP2 repeated 131 cells of up to 8 atoms within a median 2.5% for equal paths and 5% for equal times, though a tenth were over about 20% off, and the worst 73%. The finer settings moved the mean transverse magnetoresistance at 100 T nm by a median 0.3% of itself and up to 20%, where it's over 0.001%. HSE06's k-mesh is twice as coarse as the others', and neither it nor the phonons' meshes were tested.", "lab_check": "Our Hall coefficients missed their lab check, which was fixed beforehand for equal paths. In 15 nonmagnetic compounds at room temperature, two of them silicides and none an aluminide, the main method's differed from the measured ones by a median 59%, with one sign wrong, and 5 of 14 elements' signs were wrong too. For equal times the compounds' differed by 57%, with no sign wrong. With the phonons' own scattering they differed by 39%, with no sign wrong, in the 14 that gave a value. Most of the measurements are of films or were read off figures, and three doubtful ones were left out. Other studies of three of our worst misses, which we looked for only afterwards, differ from those used by up to tenfold and lie nearer to ours, so these figures may overstate our errors up to twofold.", "series": ["Crystals in Pnma with 4 Ge, 4 Ni and 4 X in the primitive cell: Hall coefficients", "Crystals in Pnma with 4 Ge, 4 Y and 4 X in the primitive cell: Hall coefficients", "Crystals in Pnma with 4 Ni, 4 Y and 4 X in the primitive cell: Hall coefficients"], "doubts": ["Some of these results are doubtful; see the notes after them."], "with_the_phonons'_scattering": "Its phonons weren't calculated, so its stability is unchecked too.", "Hall_coefficient_at_295_K_for_assumed_scattering_1e-10_m3_C": {"r²SCAN": {"equal_mean_free_paths": {"field along a": 4.34, "field along b": -0.052, "field along c": 2.91, "mean": 2.4}, "equal_relaxation_times": {"field along a": 6.28, "field along b": 0.33, "field along c": 3.5, "mean": 3.37}}, "PBEsol": {"equal_mean_free_paths": {"field along a": 4.19, "field along b": 0.017, "field along c": 2.64, "mean": 2.28}, "equal_relaxation_times": {"field along a": 6.27, "field along b": 0.4, "field along c": 3.25, "mean": 3.31}}, "LAK": {"equal_mean_free_paths": {"field along a": 4.44, "field along b": 0.073, "field along c": 2.92, "mean": 2.48}, "equal_relaxation_times": {"field along a": 6.11, "field along b": 0.174, "field along c": 3.15, "mean": 3.15}}, "HSE06": {"equal_mean_free_paths": {"field along a": 4.36, "field along b": -0.205, "field along c": 3.08, "mean": 2.41}, "equal_relaxation_times": {"field along a": 6.09, "field along b": 0.284, "field along c": 3.57, "mean": 3.31}}, "r²SCAN with spin–orbit coupling": {"equal_mean_free_paths": {"field along a": 4.35, "field along b": 0.026, "field along c": 2.9, "mean": 2.43}, "equal_relaxation_times": {"field along a": 6.34, "field along b": 0.336, "field along c": 3.5, "mean": 3.39}}}, "its_mean_for_equal_paths": {"sign": "All 5 methods with a value have it positive, though they share that assumption.", "range_across_methods_1e-10_m3_C": 0.2, "as_percent_of_their_mean_size": 8.3}, "from_that_mean": {"r²SCAN": {"sign": "as of holes", "Hall_density_1e22_per_cm3": 2.6, "Hall_density_per_atom": 0.458, "Hall_mobility_for_each_nm_of_path_cm2_V_s": 1.49}, "PBEsol": {"sign": "as of holes", "Hall_density_1e22_per_cm3": 2.74, "Hall_density_per_atom": 0.482, "Hall_mobility_for_each_nm_of_path_cm2_V_s": 1.43}, "LAK": {"sign": "as of holes", "Hall_density_1e22_per_cm3": 2.52, "Hall_density_per_atom": 0.444, "Hall_mobility_for_each_nm_of_path_cm2_V_s": 1.54}, "HSE06": {"sign": "as of holes", "Hall_density_1e22_per_cm3": 2.59, "Hall_density_per_atom": 0.457, "Hall_mobility_for_each_nm_of_path_cm2_V_s": 1.51}, "r²SCAN with spin–orbit coupling": {"sign": "as of holes", "Hall_density_1e22_per_cm3": 2.57, "Hall_density_per_atom": 0.453, "Hall_mobility_for_each_nm_of_path_cm2_V_s": 1.49}}, "by_band_in_r²SCAN_for_equal_paths": {"about": "The bands near the Fermi level, upwards in energy, but for those with next to no part. Two that a screw axis sticks together on a face of the zone count as one.", "bands": [{"percent_of_the_conductivity": 12.0, "part_of_the_mean_Hall_coefficient_1e-10_m3_C": 1.69}, {"percent_of_the_conductivity": 46.1, "part_of_the_mean_Hall_coefficient_1e-10_m3_C": 1.06}, {"percent_of_the_conductivity": 42.0, "part_of_the_mean_Hall_coefficient_1e-10_m3_C": -0.348}]}, "magnetoresistance": {"about": "The rise of the resistivity in a field, in % and to no finer than 0.001, for equal paths. It depends only on the field times the path. A mean is over fields and currents along x, y and z. These values have no lab check.", "transverse_mean": {"r²SCAN": {"100 T nm": 2.3, "1000 T nm": 47.0}, "PBEsol": {"100 T nm": 2.3, "1000 T nm": 49.0}, "LAK": {"100 T nm": 2.2, "1000 T nm": 46.0}, "HSE06": {"100 T nm": 2.0, "1000 T nm": 43.0}, "r²SCAN with spin–orbit coupling": {"100 T nm": 3.1, "1000 T nm": 64.0}}, "longitudinal_mean": {"r²SCAN": {"100 T nm": 1.3, "1000 T nm": 23.0}, "PBEsol": {"100 T nm": 1.4, "1000 T nm": 24.0}, "LAK": {"100 T nm": 1.3, "1000 T nm": 22.0}, "HSE06": {"100 T nm": 1.2, "1000 T nm": 22.0}, "r²SCAN with spin–orbit coupling": {"100 T nm": 1.2, "1000 T nm": 19.0}}, "in_r²SCAN_at_100_T_nm": {"field along x": {"current along x": 1.6, "current along y": 0.34, "current along z": 4.2}, "field along y": {"current along x": 2.1, "current along y": 0.23, "current along z": 2.6}, "field along z": {"current along x": 3.7, "current along y": 0.69, "current along z": 2.1}}}, "Fermi_surface": {"r²SCAN": {"rho_lambda_1e-16_ohm_m2": {"along a": 19.9, "along b": 11.0, "along c": 22.0, "mean": 16.1}, "mean_speed_1e5_m_s": 4.21, "ballistic_conductance_1e15_S_m2": {"(001)": 0.375, "(100)": 0.412, "(010)": 0.59, "(110)": 0.544, "(101)": 0.4, "(011)": 0.553, "(111)": 0.521}}, "PBEsol": {"rho_lambda_1e-16_ohm_m2": {"along a": 19.0, "along b": 11.2, "along c": 21.9, "mean": 16.0}, "mean_speed_1e5_m_s": 3.91, "ballistic_conductance_1e15_S_m2": {"(001)": 0.377, "(100)": 0.425, "(010)": 0.586, "(110)": 0.543, "(101)": 0.409, "(011)": 0.55, "(111)": 0.521}}, "LAK": {"rho_lambda_1e-16_ohm_m2": {"along a": 19.8, "along b": 11.0, "along c": 22.4, "mean": 16.1}, "mean_speed_1e5_m_s": 4.27, "ballistic_conductance_1e15_S_m2": {"(001)": 0.37, "(100)": 0.414, "(010)": 0.59, "(110)": 0.543, "(101)": 0.399, "(011)": 0.552, "(111)": 0.519}}, "HSE06": {"rho_lambda_1e-16_ohm_m2": {"along a": 19.0, "along b": 11.1, "along c": 22.0, "mean": 15.9}, "mean_speed_1e5_m_s": 5.46, "ballistic_conductance_1e15_S_m2": {"(001)": 0.376, "(100)": 0.425, "(010)": 0.589, "(110)": 0.547, "(101)": 0.408, "(011)": 0.553, "(111)": 0.523}}, "r²SCAN with spin–orbit coupling": {"rho_lambda_1e-16_ohm_m2": {"along a": 20.5, "along b": 11.0, "along c": 22.4, "mean": 16.2}, "mean_speed_1e5_m_s": 4.16, "ballistic_conductance_1e15_S_m2": {"(001)": 0.368, "(100)": 0.401, "(010)": 0.589, "(110)": 0.542, "(101)": 0.392, "(011)": 0.551, "(111)": 0.518}}}, "at_0_K": {"Hall_coefficient_1e-10_m3_C": {"r²SCAN": {"equal_mean_free_paths": {"field along a": 4.59, "field along b": -0.447, "field along c": 3.26, "mean": 2.47}, "equal_relaxation_times": {"field along a": 5.63, "field along b": -0.062, "field along c": 3.52, "mean": 3.03}}}, "largest_change_of_a_component_with_finer_meshes_and_sheets_in_r²SCAN": {"equal_mean_free_paths": {"1e-10_m3_C": 0.01, "percent_of_the_largest_component": 0.2}, "equal_relaxation_times": {"1e-10_m3_C": 0.007, "percent_of_the_largest_component": 0.1}}}, "copper_calculated_likewise": {"Hall_coefficient_at_295_K_1e-10_m3_C": {"with_the_phonons'_scattering": {"r²SCAN": -0.399, "PBEsol": -0.389, "RPBE": -0.477}, "equal_mean_free_paths": {"r²SCAN": -0.357, "PBEsol": -0.358, "LAK": -0.35, "HSE06": -0.375}, "equal_relaxation_times": {"r²SCAN": -0.452, "PBEsol": -0.453, "LAK": -0.444, "HSE06": -0.472}}, "transverse_magnetoresistance_at_100_T_nm_percent": {"r²SCAN": 0.027, "PBEsol": 0.027, "LAK": 0.027, "HSE06": 0.028}}, "structure_in_r²SCAN": {"conventional_cell": {"lengths_A": [6.9325, 4.2092, 7.2496], "angles_deg": [90.0, 90.0, 90.0]}, "primitive_vectors_A": [[6.9325, 0.0, 0.0], [0.0, 4.2092, 0.0], [0.0, 0.0, 7.2496]], "fractional_sites": [["Y", 0.0078, 0.25, 0.2075], ["Y", 0.4922, 0.75, 0.7075], ["Y", 0.9922, 0.75, 0.7925], ["Y", 0.5078, 0.25, 0.2925], ["Ni", 0.3088, 0.25, 0.9191], ["Ni", 0.1912, 0.75, 0.4191], ["Ni", 0.6912, 0.75, 0.0809], ["Ni", 0.8088, 0.25, 0.5809], ["Ge", 0.1979, 0.25, 0.5888], ["Ge", 0.3021, 0.75, 0.0888], ["Ge", 0.8021, 0.75, 0.4112], ["Ge", 0.6979, 0.25, 0.9112]]}, "notes_on_the_results": {"doubts": ["In HSE06 the program warned of a possible lower state, with a gap or unpaired spins, though true metals can get that warning too. None was searched for.", "For a field along at least one axis, the Hall coefficient's sign depends on the scattering."]}, "run_times": ["r²SCAN relaxation of the crystal, with a search for lower electronic states, in our DFT code (12 atoms): 476 s on 32 vCPUs (Intel Xeon).", "r²SCAN Fermi sheets at 295 K, with their orbits in a magnetic field, in our DFT code, in which at least one calculation stopped for want of memory: 89 s on 16 vCPUs (Intel Xeon).", "r²SCAN Fermi sheets at 295 K, with their orbits in a magnetic field, in our DFT code (12 atoms): 61 s on 16 vCPUs (AMD EPYC).", "r²SCAN Fermi sheets at 0 K, with their orbits in a magnetic field, in our DFT code, 2 runs (12 atoms): 39 to 82 s each on 16 vCPUs (AMD EPYC).", "PBEsol Fermi sheets at 295 K, with their orbits in a magnetic field, in our DFT code, in which at least one calculation stopped for want of memory: 216 s on 16 vCPUs (Intel Xeon).", "PBEsol Fermi sheets at 295 K, with their orbits in a magnetic field, in our DFT code (12 atoms): 55 s on 16 vCPUs (Intel Xeon).", "LAK Fermi sheets at 295 K, with their orbits in a magnetic field, in our DFT code, in which at least one calculation stopped for want of memory: 163 s on 16 vCPUs (Intel Xeon).", "LAK Fermi sheets at 295 K, with their orbits in a magnetic field, in our DFT code (12 atoms): 113 s on 16 vCPUs (Intel Xeon).", "HSE06 Fermi sheets at 295 K, with their orbits in a magnetic field, in our DFT code, in which at least one calculation stopped for want of memory: 367 s on 16 vCPUs (Intel Xeon).", "HSE06 Fermi sheets at 295 K, with their orbits in a magnetic field, in our DFT code (12 atoms): 75 s on 16 vCPUs (Intel Xeon).", "r²SCAN with spin–orbit coupling Fermi sheets at 295 K, with their orbits in a magnetic field, in our DFT code, in which at least one calculation stopped for want of memory: 754 s on 16 vCPUs (Intel Xeon).", "r²SCAN with spin–orbit coupling Fermi sheets at 295 K, with their orbits in a magnetic field, in our DFT code (12 atoms): 119 s on 16 vCPUs (AMD EPYC).", "r²SCAN Fermi sheets at 295 K, for the sum over their triangles, in our DFT code (12 atoms): 39 s on 16 vCPUs (AMD EPYC).", "PBEsol Fermi sheets at 295 K, for the sum over their triangles, in our DFT code (12 atoms): 43 s on 16 vCPUs (AMD EPYC).", "LAK Fermi sheets at 295 K, for the sum over their triangles, in our DFT code (12 atoms): 66 s on 16 vCPUs (Intel Xeon).", "HSE06 Fermi sheets at 295 K, for the sum over their triangles, in our DFT code (12 atoms): 120 s on 16 vCPUs (AMD EPYC).", "r²SCAN with spin–orbit coupling Fermi sheets at 295 K, for the sum over their triangles, in our DFT code (12 atoms): 221 s on 16 vCPUs (AMD EPYC)."]}